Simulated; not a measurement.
{"formula": "YOs2", "space_group": "P6_3/mmc", "property": "relaxed structure and ground state", "method": {"name": "rVV10", "program": "VASP 6.6.1", "in_general": "The crystal is relaxed with density functional theory in VASP, a plane-wave PAW code, using rVV10, a nonlocal van der Waals functional, with spin. DFT starts from a learned potential's guess (PET-MAD or PET-OMat) where that lies near the starting structure, and from the starting structure too where the guess goes far. A few collinear magnetic orders are tried wherever a moment survives, and the relaxation keeps the starting symmetry unless such an order lowers it. All this is at 0 K, for perfectly ordered crystals, without zero-point energy, spin–orbit coupling or a Hubbard U. VASP gives the energies, forces and stresses, and our own optimiser moves the atoms and the cell, with the stress corrected for the finite cutoff."}, "structure": {"cell": {"a": 5.367, "c": 8.94}, "sites": [["Y", "4f", "1/3", "2/3", 0.0658], ["Os", "2a", 0, 0, 0], ["Os", "6h", 0.8282, 0.6564, 0.25]], "relaxed_in": "rVV10", "starting_structure": "a calculated one from the Materials Project", "before_relaxation": {"space_group": "P6_3/mmc", "cell": {"a": 5.278, "c": 8.931}, "sites": [["Y", "4f", "1/3", "2/3", 0.0657], ["Os", "2a", 0, 0, 0], ["Os", "6h", 0.8288, 0.6576, 0.25]]}}, "values": {"volume_Å3_per_atom": 18.59, "density_g_per_cm3": 13.98, "formation_energy_eV_per_atom": -0.315, "band_gap_eV": 0.0, "magnetic_order": "none"}, "notes_on_the_results": {"notes": ["Relaxed YOs₂: space group P6_3/mmc, 12 atoms in the primitive cell, 18.59 Å³ per atom, 13.98 g/cm³", "Neighbours: Y has 12 Os (9 at 3.15 and 3 at 3.20 Å) and 4 Y (1 at 3.29 and 3 at 3.31 Å). Os1 has 6 Os at 2.75 Å and 6 Y at 3.15 Å [icosahedron]. Os2 has 6 Os (2 at 2.60, 2 at 2.75 and 2 at 2.77 Å) and 6 Y (4 at 3.15 and 2 at 3.20 Å) [icosahedron].", "Formation energy: −0.315 eV per atom, from hcp Y (space group P6_3/mmc) and hcp Os (space group P6_3/mmc).", "Magnetism: no moments. No lower state came from starting with parallel or opposed spins.", "Band gap (rVV10): none, so it is a metal. The density of states at the Fermi level, averaged over about 0.1 eV, is 1.19 per eV per atom."]}, "run_times": {"this_calculation": ["VASP, rVV10 single point, 10 runs (12 atoms): from 85 s (144 k-points, light settings) to 5.2 min (144 k-points, spin-polarised, light settings) on 16 vCPUs, summing to 28 min.", "The learned potential PET-OMat, finite-difference Hessian to precondition DFT's relaxation, 2 runs (12 atoms): 9 to 10 s each on 4 vCPUs (AMD EPYC).", "VASP, rVV10 relaxation, 2 runs (12 atoms): 5.7 min (144 k-points, 4 steps) and 9.0 min (320 k-points, 5 steps) on 16 vCPUs (AMD EPYC).", "VASP, rVV10 single point with band energies (12 atoms, 320 k-points, bands at 64 k-points): 3.7 min on 16 vCPUs (Intel Xeon).", "Together these used 12 vCPU-hours."]}}